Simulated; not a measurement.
{"formula": "Ra2VBr6", "space_group": "P2_1/c", "property": "electric field gradients and quadrupole couplings", "method": {"name": "r²SCAN+U+rVV10 (U = 1 eV on V)", "program": "dft", "known_error": "In our tests on 74 crystals, none a known magnet or with a U, 83 quadrupole couplings lay typically 10% from the measured ones, but small ones can be far off, and in four salts with nearly degenerate d orbitals Fe's Mössbauer splittings were mostly 1.6 to 3 times too large."}, "notes": ["The gradients are for atoms at rest. Vzz is the tensor's principal value of largest size. A coupling is the size of eQVzz/h, for the isotope's tabulated quadrupole moment Q (Stone, IAEA, INDC(NDS)-0833, 2021). A site's number counts its element's sites in the structure's order.", "We haven't compared a gradient at Ra with measurement, so the known error doesn't cover it.", "The gradients are those of the magnetic state, whose order, uneven filling of the orbitals or slight distortion can give a site a gradient or an asymmetry that the structure's symmetry forbids. Where it makes a site's atoms differ, the largest is given. An NQR line leaves out the hyperfine field of that order, which would split it.", "The values leave out spin–orbit coupling.", "The remaining notes are on the crystal's structure and ground state.", "Nearly all the compounds of Ra from which the hull is built are copies of like elements' compounds, so a missing competing phase is likelier than usual.", "In our tests on five chlorides and bromides, the gap in r²SCAN with a U was up to 1.5 eV too narrow.", "r²SCAN+U+rVV10 can choose the wrong magnetic order, or give one to a crystal that really has none."], "caution": "Some of these results are doubtful; see the notes after them.", "structure": {"cell": {"a": 7.05, "b": 8.118, "c": 12.434, "beta": 123.53}, "sites": [["Ra", "4e", 0.2827, 0.0924, 0.7446], ["V", "2a", 0, 0, 0], ["Br", "4e", 0.1787, 0.008, 0.2507], ["Br", "4e", 0.2139, 0.712, 0.0378], ["Br", "4e", 0.3489, 0.1763, 0.0375]], "relaxed_in": "r²SCAN+U+rVV10 (U = 1 eV on V)", "starting_structure": "a guess, made by putting other elements into another crystal's structure, with its cell estimated from like compounds, by learned potentials and a fit to DFT's volumes"}, "values": {"sites": {"Ra": {"Vzz_1e21_V_per_m2": 7.09, "asymmetry": 0.74}, "V": {"Vzz_1e21_V_per_m2": 1.01, "asymmetry": 0.78, "isotope": "51V", "quadrupole_coupling_size_MHz": 1.27, "highest_NQR_line_MHz": 0.254}, "Br1": {"Vzz_1e21_V_per_m2": 6.95, "asymmetry": 0.69, "Vzz_axis": "at 13° to its shortest bond (to V)", "isotope": "79Br", "quadrupole_coupling_size_MHz": 51.9, "highest_NQR_line_MHz": 27.9}, "Br2": {"Vzz_1e21_V_per_m2": -10.7, "asymmetry": 0.92, "Vzz_axis": "at 75° to its shortest bond (to V)", "isotope": "79Br", "quadrupole_coupling_size_MHz": 79.7, "highest_NQR_line_MHz": 45.1}, "Br3": {"Vzz_1e21_V_per_m2": 6.42, "asymmetry": 0.89, "Vzz_axis": "towards a neighbouring V", "isotope": "79Br", "quadrupole_coupling_size_MHz": 48.0, "highest_NQR_line_MHz": 27.0}}}, "ground_state": {"method": "r²SCAN+U+rVV10", "program": "dft", "energy_above_hull_meV_per_atom": 7, "magnetic_order": "antiferromagnetic", "kind_of_order_is_decided_in_this_method": false}, "notes_on_the_results": {"notes": ["By Löwdin's projections, Br1's p orbital along the axis of Vzz holds 1.78 electrons, and the two across it 1.83 each on average; Br2's p orbital along the axis of Vzz holds 1.87 electrons, and the two across it 1.79 each on average; Br3's p orbital along the axis of Vzz holds 1.78 electrons, and the two across it 1.82 each on average. These counts move charge from anions to cations, so they compare only between sites with like neighbours, and to about 0.03 electron. In our tests an imbalance of under 0.2 electron followed the gradient poorly.", "Where the asymmetry is near 1, Vzz's sign and axis say little.", "The remaining notes are on the crystal's structure and ground state.", "The magnetic order is undecided, since the lowest states are too close to rank with confidence. The spins lie 7.1 Å or more apart and hardly couple, so they would be paramagnetic at all but the lowest temperatures.", "The gap depends on the order: in r²SCAN+U+rVV10 and on the same k-points, another state, with a net moment of 3.0 μB per formula unit, has a gap that is 0.13 eV narrower."]}, "run_times": {"this_property": ["r²SCAN+U+rVV10 single point with electric field gradients (18 atoms, 72 k-points, spin-polarised): 1.7 min on 16 vCPUs (Intel Xeon).", "r²SCAN+U+rVV10 single point (18 atoms, 72 k-points, spin-polarised): 2.1 min on 16 vCPUs (Intel Xeon).", "Together these used 60 vCPU-minutes."]}}